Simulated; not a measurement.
{"material": "amorphous Sc₀.₈Al₀.₂O₁.₅ on Ge", "family": "amorphous insulators on silicon, germanium and other cubic channels", "design": {"channel": "Ge", "host": "Sc", "guest": "Al", "share": 0.2, "nitrogen": 0}, "what": "one periodic stack of amorphous Sc₀.₈Al₀.₂O₁.₅ and Ge(001), with two interfaces", "formula": "Al11Sc43Ge88O97", "method": "A stack is periodic, with two abrupt interfaces on Ge(001), and has no native oxide, interlayer, hydrogen or fixed charge. The insulator has just enough extra anions to take the electrons of the faces' cut bonds. The insulator was melted and quenched between the faces by the learned potential PET-MAD, with every mass set to 25 u, under restraints that keep the channel whole, its back bonds free of anions, the anions apart and the film unpolarised. Then r²SCAN relaxed it for up to about eight steps at one k-point, with the channel's inner planes held, and lined up the two sides by the potentials at their atoms. The insulator's edges are medians over 6 cells of the glass alone, which PET-MAD quenched and r²SCAN relaxed. They are from PBE0 with 1/ε∞ of exact exchange, in one snapshot of PET-MAD's zero-point and 300 K vibrations. The channel's edges are HSE06's at r²SCAN's lattice, with the valence edge raised as spin–orbit coupling raises r²SCAN's. The code is our DFT code, but for the channel's lattice and spin–orbit shift and the glass's ε∞, which are VASP's.", "check_against_measurements": {"summary": "This method failed its check, against internal photoemission from one group on 12 channels and photoemission from seven groups on silicon. Between channels, a change in the insulator's conduction edge over the channel's valence edge was 0.68 eV off (root mean square), where 0.5 was allowed and predicting no change gives 0.70. A change of insulator was 0.69 eV off for electrons, against 0.64, and 0.87 for holes, against 0.92. Without silica, both were about twice as far off as predicting no change. Against internal photoemission, the conduction edges of insulators other than silica lay 0.5 eV too low on silicon, on average, and 0.5 eV too high on germanium. Barriers for holes were 0.7 eV too high on average, and Al₂O₃'s and HfO₂'s on silicon 0.9 to 2.3 eV too high. Nine of the alloy channels weren't compared, SiGe among them. The channel's gap, which the barrier for electrons subtracts, is unchecked, as are the density, the permittivity and the bonds.", "properties": {}}, "caveats": ["The potential feels no long-range field, and it sets where the ions near the interface end up, and so the interface's dipole. Melting eight pairs again in r²SCAN moved their mean barriers by up to 0.7 eV, and the standard errors leave that out.", "A stack has a gap if r²SCAN gives it over 0.3 eV at its one k-point. The others are averaged in, and the mean is unsound if they are the majority.", "By our own rule, a cell is partly crystallised if its cations' strongest Bragg peak is over half a perfect crystal's. Glassy ones have 0.15 to 0.4 of it, and some lie between.", "The hybrid's gaps of these glasses can miss those of real films by about 2 eV either way. Silica's is 9.9 eV against a measured 8.9 (Afanas'ev and Stesmans, 2000)."], "this_stack": {"electron_barrier_ev": 2.76, "hole_barrier_ev": 2.658, "r2scan_gap_at_one_k_point_ev": 0.257}, "mean_of_all_stacks": {"electron_barrier_ev": 2.774, "hole_barrier_ev": 2.645, "percent_with_a_gap": 90.0}, "partly_crystallised": false, "strongest_bragg_peak_of_the_cations": 0.322, "mean_atom_of_the_channel_faces": {"bonds_to_insulator_anions": 1.938, "bonds_to_insulator_cations": 0.0, "bonds_along_the_face": 0.0, "share_with_under_four_bonds": 0.062}, "largest_force_left_ev_angstrom": 0.4, "quench_ps": 13.8, "structure_from_learned_potential": {"lattice_angstrom": [[11.361, 0.0, 0.0], [0.0, 11.361, 0.0], [0.0, 0.0, 32.691]], "sites_fractional": [["Ge", 0.0453, 0.0149, 0.4425], ["Ge", 0.2564, 0.2508, 0.4397], ["Ge", 0.9718, 0.4938, 0.435], ["Ge", 0.2823, 0.7751, 0.434], ["Ge", 0.48, 0.9965, 0.4377], ["Ge", 0.7749, 0.2757, 0.4342], ["Ge", 0.5114, 0.5031, 0.4233], ["Ge", 0.7319, 0.7206, 0.4346], ["Ge", 0.124, 0.38, 0.3964], ["Ge", 0.3811, 0.1333, 0.3909], ["Ge", 0.1301, 0.8732, 0.3929], ["Ge", 0.381, 0.6359, 0.3878], ["Ge", 0.633, 0.367, 0.3862], ["Ge", 0.8936, 0.128, 0.3973], ["Ge", 0.6249, 0.8793, 0.3969], ["Ge", 0.8744, 0.6292, 0.3877], ["Ge", 0.0073, 0.2518, 0.3495], ["Ge", 0.2512, 0.0035, 0.3489], ["Ge", 0.0039, 0.7539, 0.3481], ["Ge", 0.249, 0.503, 0.35], ["Ge", 0.5022, 0.2491, 0.346], ["Ge", 0.7561, 0.004, 0.3529], ["Ge", 0.5084, 0.7588, 0.3472], ["Ge", 0.7525, 0.5007, 0.3457], ["Ge", 0.125, 0.125, 0.3041], ["Ge", 0.375, 0.375, 0.3041], ["Ge", 0.125, 0.625, 0.3041], ["Ge", 0.375, 0.875, 0.3041], ["Ge", 0.625, 0.125, 0.3041], ["Ge", 0.875, 0.375, 0.3041], ["Ge", 0.625, 0.625, 0.3041], ["Ge", 0.875, 0.875, 0.3041], ["Ge", 0.0, 0.0, 0.2606], ["Ge", 0.25, 0.25, 0.2606], ["Ge", 0.0, 0.5, 0.2606], ["Ge", 0.25, 0.75, 0.2606], ["Ge", 0.5, 0.0, 0.2606], ["Ge", 0.75, 0.25, 0.2606], ["Ge", 0.5, 0.5, 0.2606], ["Ge", 0.75, 0.75, 0.2606], ["Ge", 0.125, 0.375, 0.2172], ["Ge", 0.375, 0.125, 0.2172], ["Ge", 0.125, 0.875, 0.2172], ["Ge", 0.375, 0.625, 0.2172], ["Ge", 0.625, 0.375, 0.2172], ["Ge", 0.875, 0.125, 0.2172], ["Ge", 0.625, 0.875, 0.2172], ["Ge", 0.875, 0.625, 0.2172], ["Ge", 0.0, 0.25, 0.1738], ["Ge", 0.25, 0.0, 0.1738], ["Ge", 0.0, 0.75, 0.1738], ["Ge", 0.25, 0.5, 0.1738], ["Ge", 0.5, 0.25, 0.1738], ["Ge", 0.75, 0.0, 0.1738], ["Ge", 0.5, 0.75, 0.1738], ["Ge", 0.75, 0.5, 0.1738], ["Ge", 0.125, 0.125, 0.1303], ["Ge", 0.375, 0.375, 0.1303], ["Ge", 0.125, 0.625, 0.1303], ["Ge", 0.375, 0.875, 0.1303], ["Ge", 0.625, 0.125, 0.1303], ["Ge", 0.875, 0.375, 0.1303], ["Ge", 0.625, 0.625, 0.1303], ["Ge", 0.875, 0.875, 0.1303], ["Ge", 0.9999, 0.0072, 0.0822], ["Ge", 0.2507, 0.2437, 0.0866], ["Ge", 0.9938, 0.5065, 0.0856], ["Ge", 0.2483, 0.7567, 0.0851], ["Ge", 0.5082, 0.9951, 0.086], ["Ge", 0.7525, 0.2453, 0.0843], ["Ge", 0.501, 0.5057, 0.088], ["Ge", 0.7539, 0.7477, 0.0832], ["Ge", 0.1152, 0.3693, 0.0476], ["Ge", 0.3947, 0.1316, 0.0442], ["Ge", 0.1442, 0.8966, 0.0378], ["Ge", 0.3895, 0.6422, 0.0449], ["Ge", 0.6315, 0.386, 0.0461], ["Ge", 0.8693, 0.1246, 0.0337], ["Ge", 0.6201, 0.8629, 0.0392], ["Ge", 0.8848, 0.634, 0.0346], ["Ge", 0.9805, 0.2844, 0.9942], ["Ge", 0.3131, 0.0012, 0.9912], ["Ge", 0.0089, 0.7926, 0.991], ["Ge", 0.2638, 0.4902, 0.0165], ["Ge", 0.4846, 0.2918, 0.0024], ["Ge", 0.756, 0.965, 0.9896], ["Ge", 0.4993, 0.749, 0.9861], ["Ge", 0.7577, 0.4852, 0.9951], ["Sc", 0.2914, 0.9174, 0.594], ["Sc", 0.4531, 0.4677, 0.7089], ["O", 0.2299, 0.3232, 0.6156], ["Al", 0.585, 0.8452, 0.8126], ["O", 0.5408, 0.8895, 0.8648], ["O", 0.0739, 0.3811, 0.5504], ["Sc", 0.767, 0.3468, 0.7559], ["O", 0.7349, 0.9901, 0.6243], ["Sc", 0.478, 0.4337, 0.5233], ["Sc", 0.0036, 0.2552, 0.5861], ["Sc", 0.3882, 0.2554, 0.9109], ["O", 0.8693, 0.5469, 0.7063], ["O", 0.2142, 0.7915, 0.6359], ["O", 0.7526, 0.192, 0.7841], ["O", 0.3516, 0.3744, 0.9934], ["O", 0.7821, 0.5542, 0.6314], ["O", 0.7376, 0.1955, 0.4769], ["O", 0.8268, 0.5248, 0.549], ["Sc", 0.2373, 0.8294, 0.7847], ["Sc", 0.9184, 0.673, 0.6622], ["Sc", 0.4723, 0.7428, 0.7373], ["O", 0.9783, 0.3581, 0.6388], ["Sc", 0.1744, 0.9175, 0.68], ["Sc", 0.2487, 0.0846, 0.8533], ["O", 0.2625, 0.8253, 0.7214], ["O", 0.1193, 0.129, 0.5519], ["Sc", 0.2462, 0.3325, 0.5518], ["Al", 0.0794, 0.3061, 0.8991], ["O", 0.4474, 0.4262, 0.4636], ["Sc", 0.098, 0.6056, 0.8488], ["Al", 0.7112, 0.0724, 0.754], ["Al", 0.8052, 0.0983, 0.591], ["O", 0.4241, 0.3178, 0.5662], ["Sc", 0.6376, 0.6426, 0.6474], ["Sc", 0.9984, 0.5331, 0.5386], ["O", 0.1113, 0.4581, 0.8908], ["O", 0.99, 0.138, 0.7926], ["O", 0.2506, 0.6984, 0.4776], ["Sc", 0.2153, 0.6607, 0.6862], ["O", 0.6199, 0.3813, 0.7166], ["O", 0.6111, 0.7148, 0.7798], ["Sc", 0.7358, 0.6211, 0.8284], ["Al", 0.5368, 0.0248, 0.5343], ["O", 0.0554, 0.7866, 0.8595], ["Sc", 0.4675, 0.0109, 0.7503], ["Sc", 0.9557, 0.5425, 0.7679], ["Sc", 0.9239, 0.8219, 0.8236], ["O", 0.8065, 0.9889, 0.7223], ["O", 0.4719, 0.1664, 0.7925], ["O", 0.7881, 0.7055, 0.4839], ["O", 0.2709, 0.0313, 0.6434], ["O", 0.0784, 0.6039, 0.6412], ["O", 0.3091, 0.5099, 0.6617], ["O", 0.9365, 0.3683, 0.7672], ["Sc", 0.262, 0.6611, 0.5349], ["O", 0.0344, 0.7931, 0.6882], ["O", 0.2138, 0.2327, 0.8851], ["O", 0.8801, 0.8744, 0.9782], ["Sc", 0.1251, 0.0721, 0.7658], ["O", 0.2825, 0.2474, 0.4947], ["O", 0.0593, 0.034, 0.7072], ["O", 0.2537, 0.9254, 0.886], ["O", 0.8216, 0.2615, 0.7007], ["O", 0.4437, 0.3019, 0.6653], ["O", 0.7366, 0.8027, 0.8387], ["Sc", 0.4005, 0.4111, 0.6179], ["Sc", 0.8559, 0.1419, 0.836], ["O", 0.6531, 0.3732, 0.5292], ["Sc", 0.6971, 0.4486, 0.5875], ["O", 0.3341, 0.1306, 0.7269], ["O", 0.5263, 0.2642, 0.9523], ["O", 0.9252, 0.6223, 0.8271], ["O", 0.9722, 0.2644, 0.8614], ["O", 0.417, 0.0986, 0.8711], ["Al", 0.1572, 0.8068, 0.8989], ["O", 0.6086, 0.1002, 0.7123], ["O", 0.5466, 0.5191, 0.6128], ["O", 0.8697, 0.3852, 0.9784], ["O", 0.8819, 0.9876, 0.5593], ["O", 0.8786, 0.9791, 0.8532], ["O", 0.0244, 0.5513, 0.4799], ["Sc", 0.7831, 0.8553, 0.5868], ["O", 0.3993, 0.8756, 0.9694], ["O", 0.6066, 0.8868, 0.537], ["O", 0.0704, 0.9704, 0.4948], ["O", 0.7583, 0.7635, 0.6815], ["O", 0.3371, 0.0819, 0.9461], ["O", 0.1707, 0.1134, 0.4479], ["Sc", 0.2477, 0.5277, 0.9215], ["O", 0.6388, 0.7623, 0.6047], ["O", 0.1915, 0.5613, 0.9768], ["O", 0.2155, 0.6668, 0.8026], ["O", 0.7066, 0.3231, 0.63], ["Al", 0.0325, 0.9921, 0.5478], ["O", 0.1053, 0.6579, 0.56], ["O", 0.667, 0.5065, 0.9539], ["O", 0.0515, 0.2554, 0.9487], ["O", 0.6324, 0.5926, 0.4429], ["Sc", 0.4187, 0.9474, 0.9061], ["O", 0.9351, 0.1287, 0.6251], ["Sc", 0.7328, 0.6556, 0.7368], ["O", 0.0553, 0.8949, 0.7779], ["O", 0.524, 0.8823, 0.704], ["O", 0.523, 0.2964, 0.8701], ["Sc", 0.538, 0.7418, 0.556], ["O", 0.2291, 0.6715, 0.8905], ["O", 0.8432, 0.2314, 0.5609], ["Sc", 0.9753, 0.1816, 0.6812], ["Sc", 0.7142, 0.9481, 0.8803], ["Al", 0.086, 0.7466, 0.604], ["Al", 0.7169, 0.2314, 0.5279], ["O", 0.5716, 0.6154, 0.7034], ["Sc", 0.1365, 0.428, 0.6593], ["Sc", 0.5722, 0.4385, 0.9057], ["O", 0.5085, 0.0701, 0.4831], ["Sc", 0.2883, 0.192, 0.6695], ["Sc", 0.2454, 0.0754, 0.51], ["O", 0.8415, 0.4118, 0.4552], ["O", 0.124, 0.5416, 0.7213], ["Sc", 0.6174, 0.2521, 0.6782], ["O", 0.3765, 0.0211, 0.5496], ["O", 0.2519, 0.9997, 0.8002], ["O", 0.6496, 0.1176, 0.5562], ["O", 0.3616, 0.3847, 0.7534], ["O", 0.7623, 0.5197, 0.7768], ["O", 0.4307, 0.8537, 0.7843], ["Sc", 0.7274, 0.5427, 0.5], ["O", 0.3937, 0.4389, 0.9118], ["O", 0.928, 0.771, 0.6081], ["Sc", 0.6822, 0.9316, 0.6813], ["O", 0.2114, 0.2234, 0.7945], ["O", 0.624, 0.9734, 0.7824], ["O", 0.138, 0.2639, 0.6891], ["O", 0.6795, 0.1071, 0.8567], ["Sc", 0.2393, 0.5217, 0.7676], ["O", 0.8725, 0.7438, 0.7615], ["O", 0.0886, 0.8035, 0.9463], ["O", 0.3682, 0.77, 0.5664], ["O", 0.5743, 0.5879, 0.5277], ["Sc", 0.8318, 0.4111, 0.6661], ["Al", 0.3489, 0.236, 0.7688], ["Sc", 0.053, 0.3038, 0.8076], ["O", 0.6942, 0.9771, 0.9408], ["Sc", 0.9452, 0.8789, 0.7306], ["O", 0.1252, 0.8924, 0.5739], ["O", 0.1028, 0.4748, 0.8036], ["O", 0.3137, 0.4974, 0.5438], ["Al", 0.5402, 0.1661, 0.8427], ["O", 0.3584, 0.9037, 0.4544], ["O", 0.3546, 0.6121, 0.7305], ["O", 0.6418, 0.5373, 0.8646]]}, "structure_after_r2scan": {"lattice_angstrom": [[11.361, 0.0, 0.0], [0.0, 11.361, 0.0], [0.0, 0.0, 32.691]], "sites_fractional": [["Ge", 0.0321, 0.009, 0.4395], ["Ge", 0.2408, 0.2404, 0.4391], ["Ge", 0.9625, 0.4897, 0.4369], ["Ge", 0.2709, 0.7714, 0.4305], ["Ge", 0.4723, 0.9898, 0.4371], ["Ge", 0.7652, 0.2729, 0.4352], ["Ge", 0.501, 0.4978, 0.4214], ["Ge", 0.7216, 0.7132, 0.4362], ["Ge", 0.1153, 0.3771, 0.3974], ["Ge", 0.3757, 0.1315, 0.392], ["Ge", 0.1235, 0.8729, 0.3903], ["Ge", 0.3723, 0.6309, 0.3868], ["Ge", 0.6285, 0.3651, 0.386], ["Ge", 0.8848, 0.1289, 0.3969], ["Ge", 0.6218, 0.8762, 0.3978], ["Ge", 0.8683, 0.6263, 0.3896], ["Ge", 0.0038, 0.2493, 0.3491], ["Ge", 0.2488, 0.0036, 0.3481], ["Ge", 0.998, 0.7488, 0.3474], ["Ge", 0.2433, 0.4975, 0.3491], ["Ge", 0.4983, 0.2461, 0.3458], ["Ge", 0.7524, 0.0005, 0.3522], ["Ge", 0.505, 0.7551, 0.3475], ["Ge", 0.7502, 0.4987, 0.3458], ["Ge", 0.125, 0.125, 0.3041], ["Ge", 0.375, 0.375, 0.3041], ["Ge", 0.125, 0.625, 0.3041], ["Ge", 0.375, 0.875, 0.3041], ["Ge", 0.625, 0.125, 0.3041], ["Ge", 0.875, 0.375, 0.3041], ["Ge", 0.625, 0.625, 0.3041], ["Ge", 0.875, 0.875, 0.3041], ["Ge", 0.0, 0.0, 0.2606], ["Ge", 0.25, 0.25, 0.2606], ["Ge", 0.0, 0.5, 0.2606], ["Ge", 0.25, 0.75, 0.2606], ["Ge", 0.5, 0.0, 0.2606], ["Ge", 0.75, 0.25, 0.2606], ["Ge", 0.5, 0.5, 0.2606], ["Ge", 0.75, 0.75, 0.2606], ["Ge", 0.125, 0.375, 0.2172], ["Ge", 0.375, 0.125, 0.2172], ["Ge", 0.125, 0.875, 0.2172], ["Ge", 0.375, 0.625, 0.2172], ["Ge", 0.625, 0.375, 0.2172], ["Ge", 0.875, 0.125, 0.2172], ["Ge", 0.625, 0.875, 0.2172], ["Ge", 0.875, 0.625, 0.2172], ["Ge", 0.0, 0.25, 0.1738], ["Ge", 0.25, 0.0, 0.1738], ["Ge", 0.0, 0.75, 0.1738], ["Ge", 0.25, 0.5, 0.1738], ["Ge", 0.5, 0.25, 0.1738], ["Ge", 0.75, 0.0, 0.1738], ["Ge", 0.5, 0.75, 0.1738], ["Ge", 0.75, 0.5, 0.1738], ["Ge", 0.125, 0.125, 0.1303], ["Ge", 0.375, 0.375, 0.1303], ["Ge", 0.125, 0.625, 0.1303], ["Ge", 0.375, 0.875, 0.1303], ["Ge", 0.625, 0.125, 0.1303], ["Ge", 0.875, 0.375, 0.1303], ["Ge", 0.625, 0.625, 0.1303], ["Ge", 0.875, 0.875, 0.1303], ["Ge", 0.9977, 0.0074, 0.0827], ["Ge", 0.2476, 0.2451, 0.0871], ["Ge", 0.9909, 0.5064, 0.086], ["Ge", 0.2438, 0.7625, 0.0861], ["Ge", 0.5017, 0.9988, 0.0874], ["Ge", 0.7499, 0.2452, 0.0853], ["Ge", 0.5036, 0.5013, 0.089], ["Ge", 0.7561, 0.7439, 0.0843], ["Ge", 0.1036, 0.3618, 0.0482], ["Ge", 0.3881, 0.13, 0.0447], ["Ge", 0.1343, 0.891, 0.0376], ["Ge", 0.3698, 0.6207, 0.0488], ["Ge", 0.6267, 0.3795, 0.046], ["Ge", 0.8636, 0.1231, 0.0347], ["Ge", 0.6312, 0.875, 0.0431], ["Ge", 0.8779, 0.6273, 0.0339], ["Ge", 0.9667, 0.2799, 0.9951], ["Ge", 0.3001, 0.9969, 0.9952], ["Ge", 0.997, 0.7834, 0.9936], ["Ge", 0.249, 0.4769, 0.0154], ["Ge", 0.4798, 0.2851, 0.003], ["Ge", 0.7533, 0.9682, 0.9895], ["Ge", 0.4753, 0.7665, 0.0082], ["Ge", 0.7463, 0.4816, 0.9957], ["Sc", 0.2515, 0.9048, 0.5932], ["Sc", 0.4149, 0.4528, 0.7105], ["O", 0.1917, 0.3273, 0.6117], ["Al", 0.5551, 0.8313, 0.8138], ["O", 0.5131, 0.874, 0.8665], ["O", 0.0332, 0.368, 0.5496], ["Sc", 0.7324, 0.3348, 0.7558], ["O", 0.6996, 0.9767, 0.624], ["Sc", 0.4455, 0.4293, 0.5207], ["Sc", 0.9725, 0.2402, 0.5861], ["Sc", 0.369, 0.2415, 0.912], ["O", 0.832, 0.5313, 0.7063], ["O", 0.174, 0.7799, 0.6354], ["O", 0.716, 0.1803, 0.7846], ["O", 0.3451, 0.3649, 0.9963], ["O", 0.7437, 0.5427, 0.6317], ["O", 0.7219, 0.1928, 0.4773], ["O", 0.7915, 0.5142, 0.55], ["Sc", 0.2028, 0.813, 0.7852], ["Sc", 0.8802, 0.6592, 0.6616], ["Sc", 0.4389, 0.7266, 0.7389], ["O", 0.9431, 0.3412, 0.6393], ["Sc", 0.1359, 0.9028, 0.68], ["Sc", 0.2242, 0.0731, 0.8543], ["O", 0.2233, 0.8102, 0.7219], ["O", 0.083, 0.1126, 0.5529], ["Sc", 0.2103, 0.3438, 0.5481], ["Al", 0.0579, 0.2923, 0.8993], ["O", 0.4342, 0.4166, 0.4603], ["Sc", 0.0659, 0.592, 0.85], ["Al", 0.677, 0.0597, 0.7545], ["Al", 0.7716, 0.0848, 0.5908], ["O", 0.385, 0.3231, 0.565], ["Sc", 0.5992, 0.6303, 0.6488], ["Sc", 0.9619, 0.5214, 0.539], ["O", 0.0857, 0.445, 0.8917], ["O", 0.9515, 0.1256, 0.7915], ["O", 0.2141, 0.7117, 0.4742], ["Sc", 0.1735, 0.6471, 0.6882], ["O", 0.5801, 0.3653, 0.7184], ["O", 0.5777, 0.7006, 0.7815], ["Sc", 0.7075, 0.6075, 0.8289], ["Al", 0.5064, 0.0134, 0.5347], ["O", 0.027, 0.7748, 0.8611], ["Sc", 0.436, 0.9943, 0.751], ["Sc", 0.9254, 0.5297, 0.7669], ["Sc", 0.8949, 0.8069, 0.8239], ["O", 0.7704, 0.9756, 0.7226], ["O", 0.4352, 0.1504, 0.7945], ["O", 0.7698, 0.6947, 0.4865], ["O", 0.235, 0.0158, 0.6439], ["O", 0.0418, 0.5886, 0.6429], ["O", 0.2728, 0.493, 0.6648], ["O", 0.904, 0.3551, 0.7662], ["Sc", 0.2178, 0.6601, 0.5301], ["O", 0.9971, 0.7784, 0.6883], ["O", 0.1945, 0.2205, 0.8873], ["O", 0.8707, 0.8692, 0.9821], ["Sc", 0.0872, 0.0522, 0.7677], ["O", 0.2528, 0.2446, 0.4947], ["O", 0.0243, 0.0204, 0.7082], ["O", 0.2284, 0.9151, 0.8891], ["O", 0.7821, 0.2488, 0.7002], ["O", 0.4067, 0.2817, 0.6661], ["O", 0.7069, 0.7889, 0.8395], ["Sc", 0.365, 0.3952, 0.6202], ["Sc", 0.8248, 0.1283, 0.8364], ["O", 0.6196, 0.3629, 0.5293], ["Sc", 0.6566, 0.4401, 0.5877], ["O", 0.2972, 0.1115, 0.7295], ["O", 0.5149, 0.2588, 0.9521], ["O", 0.8956, 0.6115, 0.8275], ["O", 0.9493, 0.2471, 0.8624], ["O", 0.3932, 0.0836, 0.8728], ["Al", 0.1324, 0.7942, 0.8993], ["O", 0.5724, 0.0854, 0.7134], ["O", 0.5071, 0.5088, 0.6149], ["O", 0.8578, 0.3816, 0.9788], ["O", 0.8466, 0.9738, 0.5588], ["O", 0.8486, 0.9653, 0.8529], ["O", 0.0145, 0.5448, 0.4823], ["Sc", 0.7421, 0.8427, 0.5851], ["O", 0.3895, 0.8644, 0.976], ["O", 0.576, 0.8752, 0.5402], ["O", 0.0394, 0.9674, 0.4925], ["O", 0.7227, 0.7495, 0.6829], ["O", 0.3253, 0.0687, 0.9488], ["O", 0.1624, 0.0994, 0.4476], ["Sc", 0.2269, 0.5148, 0.9194], ["O", 0.5985, 0.7521, 0.6067], ["O", 0.1836, 0.5524, 0.9756], ["O", 0.1823, 0.6521, 0.8047], ["O", 0.6664, 0.3138, 0.6303], ["Al", 0.9961, 0.9777, 0.5455], ["O", 0.0718, 0.6395, 0.5619], ["O", 0.6478, 0.5013, 0.9562], ["O", 0.0361, 0.2445, 0.9498], ["O", 0.6155, 0.5904, 0.4435], ["Sc", 0.3933, 0.9346, 0.9074], ["O", 0.8999, 0.1137, 0.6258], ["Sc", 0.698, 0.6402, 0.7374], ["O", 0.0183, 0.8782, 0.7783], ["O", 0.4903, 0.8668, 0.7055], ["O", 0.4996, 0.2818, 0.8707], ["Sc", 0.4988, 0.7309, 0.5574], ["O", 0.2044, 0.6601, 0.89], ["O", 0.8105, 0.2191, 0.5619], ["Sc", 0.9398, 0.1687, 0.6813], ["Sc", 0.689, 0.9333, 0.8808], ["Al", 0.048, 0.7342, 0.6035], ["Al", 0.6865, 0.2219, 0.5281], ["O", 0.5359, 0.6002, 0.7053], ["Sc", 0.1027, 0.4134, 0.6566], ["Sc", 0.5524, 0.4217, 0.9079], ["O", 0.4917, 0.0609, 0.4835], ["Sc", 0.2566, 0.1715, 0.6729], ["Sc", 0.2118, 0.0738, 0.5117], ["O", 0.8307, 0.4085, 0.4563], ["O", 0.0831, 0.539, 0.7261], ["Sc", 0.5839, 0.2382, 0.6793], ["O", 0.3444, 0.0111, 0.5489], ["O", 0.2111, 0.9797, 0.8036], ["O", 0.6181, 0.1076, 0.5564], ["O", 0.322, 0.367, 0.7544], ["O", 0.7294, 0.5058, 0.7776], ["O", 0.3972, 0.8409, 0.7852], ["Sc", 0.6963, 0.5341, 0.5008], ["O", 0.3728, 0.4241, 0.9133], ["O", 0.8898, 0.7563, 0.6076], ["Sc", 0.6467, 0.9172, 0.6812], ["O", 0.1773, 0.2038, 0.7969], ["O", 0.592, 0.9602, 0.7837], ["O", 0.1062, 0.2495, 0.6872], ["O", 0.6509, 0.0919, 0.8577], ["Sc", 0.205, 0.508, 0.7698], ["O", 0.8365, 0.7294, 0.7622], ["O", 0.0726, 0.7899, 0.9481], ["O", 0.3277, 0.7595, 0.5648], ["O", 0.5445, 0.5797, 0.5293], ["Sc", 0.796, 0.3977, 0.6649], ["Al", 0.3131, 0.2192, 0.7705], ["Sc", 0.0195, 0.2889, 0.8069], ["O", 0.6833, 0.9663, 0.9422], ["Sc", 0.9074, 0.8637, 0.7307], ["O", 0.0872, 0.8754, 0.5714], ["O", 0.0695, 0.459, 0.8054], ["O", 0.2779, 0.4982, 0.5317], ["Al", 0.513, 0.1516, 0.843], ["O", 0.3621, 0.885, 0.4514], ["O", 0.3191, 0.5975, 0.7327], ["O", 0.6215, 0.5195, 0.8668]]}, "definitions": "The barrier for holes is the channel's valence edge less the insulator's, and that for electrons is the insulator's conduction edge less the channel's. By our own rule, the glass's valence edge passes over one filled level for every 20 anions, which in oxides usually puts it 0.2 to 0.7 eV under the highest, and with nitrogen can put it further. Its conduction edge passes over up to as many empty levels that are spread over fewer than ten atoms.", "run_times": ["r²SCAN and HSE06 on the channel's crystal in our DFT code (8 atoms): 44 s on 16 vCPUs (Intel Xeon).", "melt, quench and vibrations of the glass with PET-MAD, 6 runs (110 atoms): 2,242 to 2,596 s each on 4 vCPUs (AMD EPYC).", "r²SCAN relaxation of the glass in our DFT code, 6 runs (110 atoms): 73 to 520 s each on 16 vCPUs (AMD EPYC, Intel Xeon).", "levels of the glass in our DFT code, once with HSE06 and twice with dielectric-dependent PBE0, 6 runs (110 atoms): 226 to 497 s each on 16 vCPUs (AMD EPYC, Intel Xeon).", "melt and quench of the insulator on the channel with PET-MAD, 10 runs (239 atoms): 478 to 1,425 s each on 16 vCPUs (AMD EPYC, Intel Xeon).", "r²SCAN relaxation of the stack in our DFT code, 10 runs (239 atoms): 214 to 675 s each on 16 vCPUs (AMD EPYC, Intel Xeon)."]}